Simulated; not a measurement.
{"formula": "CaGe2P2", "space_group": "R-3m", "property": "one free layer's structure and bands, and the energy to peel it off the crystal", "method": {"name": "r²SCAN+rVV10, with HSE06 for the gap that is marked so", "program": "dft", "known_error": "In our tests its exfoliation energies lay within the wide scatter of measurements for three crystals and 35% under the one measurement for a fourth, the gaps of 11 monolayers were on average a fifth narrower than tunnelling spectra give on a substrate (which itself narrows them), and the ionisation energies of three dichalcogenides were within 0.15 eV of the usual values on a substrate, so that with the narrow gaps their affinities came out 0.4 to 0.6 eV too large, while wide-gap BN's ionisation energy was 1.5 eV too small. Those tests were all without HSE06."}, "notes": ["Energies are for each Å² that the layer has in the crystal.", "The layer's values leave out spin–orbit coupling.", "The layer was relaxed with about 14 Å of vacuum between its images, keeping its symmetry, and wasn't tested for distortions or unstable vibrations. Its cell is converged to about 0.3% by its stress, with any steps made between relaxations in fixed cells.", "The space group and the ground state are the bulk crystal's, as are the sizes of the errors in the later notes, though their warnings about the method hold for the layer too."], "caution": "Some of these results are doubtful; see the notes after them.", "structure": {"free_layer": {"layer_group_in_its_standard_setting": "p-3m1", "cell": {"a": 3.713, "b": 3.713, "gamma": 120.0}, "columns": ["element", "x", "y", "height_Å"], "atoms": [["Ca", 0.0, 0.0, 0.0], ["Ge", 0.3333, 0.6667, -3.155], ["Ge", 0.6667, 0.3333, 3.155], ["P", 0.6667, 0.3333, -1.921], ["P", 0.3333, 0.6667, 1.921]], "relaxed_in": "r²SCAN+rVV10"}, "bulk_crystal": {"cell": {"a": 3.81, "c": 24.369}, "sites": [["Ca", "3a", 0, 0, 0], ["Ge", "6c", 0, 0, 0.2081], ["P", "6c", 0, 0, 0.4106]], "relaxed_in": "r²SCAN+rVV10", "starting_structure": "a calculated one from the Alexandria database"}}, "values": {"exfoliation_energy_meV_per_Å2": 43.0, "exfoliation_energy_meV_per_atom": 108, "layer_band_gap_eV": 1.15, "layer_gap_is_direct": false, "layer_least_direct_gap_eV": 1.97, "layer_valence_top_at": "Γ", "layer_conduction_bottom_at": "M", "layer_band_gap_hse06_eV": 1.47, "layer_ionisation_energy_eV": 4.95, "layer_electron_affinity_eV": 3.8, "layer_magnetic_order": "none", "layer_thickness_between_outermost_nuclei_Å": 6.31, "layer_strain_when_freed_percent": -2.5, "layer_spacing_in_the_crystal_Å": 8.12, "shortest_contact_between_layers_Å": 2.99}, "ground_state": {"method": "r²SCAN+rVV10", "program": "dft", "energy_above_hull_meV_per_atom": 87, "magnetic_order": "none"}, "notes_on_the_results": {"notes": ["Where the edges lie is less sure than the gap, since other valleys may come close.", "In HSE06, by the DFT code, at the same positions and without spin–orbit coupling, the layer's gap is 1.47 eV, indirect by 0.80 eV. The crystal's gap in HSE06 is zero.", "The shortest contact between the crystal's layers is Ge–Ge, which may be partly a chemical bond, unlike those in the van der Waals crystals of our tests."]}, "run_times": {"this_property": ["r²SCAN+rVV10 single point, 8 runs (5 atoms): from 4 s (36 k-points, cell with vacuum) to 19 s (1,800 k-points) on 4 vCPUs, summing to 1.7 min.", "r²SCAN+rVV10 single point (5 atoms, 1,800 k-points): 11 s on 16 vCPUs (AMD EPYC).", "r²SCAN+rVV10 relaxation in a fixed cell, 4 runs (5 atoms, 225 k-points, cell with vacuum, 5 steps): 4 to 6 s each on 16 vCPUs (AMD EPYC), summing to 20 s.", "r²SCAN+rVV10 single point with band energies, 3 runs (5 atoms, 36 k-points, cell with vacuum): from 7 s (bands at 42 k-points) to 8 s (bands at 48 k-points) on 4 vCPUs (AMD EPYC), summing to 22 s.", "HSE06 single point with band energies, 2 runs (5 atoms): 12 s (196 k-points, bands at 4 k-points) and 18 s (144 k-points, bands at 3 k-points) on 16 vCPUs (AMD EPYC).", "Together these used 24 vCPU-minutes."]}}